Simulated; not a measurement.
{"material": "amorphous SiO₂/largely crystalline HfO₂ with an oxide layer of 75% Zr and 25% Sc", "family": "dipole layers between amorphous silica and largely crystalline hafnia", "design": {"dopant": "Zr", "codopant": "Sc", "share": 25}, "added_cations_1e14_per_cm2": {"Sc": 1.81, "Zr": 5.44}, "method": "Learned potentials made this structure. NEP89 quenched the two films, and PET-MAD relaxed them, and then, with every mass set to 25 u, melted the middle of the stack at 5000 K, held it at 3200 K for 4.5 ps, cooled it to 1400 K in 9 ps and then to 100 K, and relaxed it. r²SCAN at 500 eV (PAW, Γ point, dipole correction) then relaxed it for up to 12 steps, towards 0.12 eV/Å. Atoms tagged 0 stayed where the potentials put them, and those tagged 2 moved as one body. The undoped stacks' and crystalline oxides' values were calculated beforehand in the DFT code, with the same PAW files. A threshold shift is the vacuum step of a blank, which is the same stack with a layer of HfO₂, less this stack's.", "check_against_measurements": "This method missed its check: for six elements, differences between mean shifts were 0.32 V off, where 0.25 was allowed and predicting no change gives 0.44. That supports a large change's direction, and not its size. The other quantities are unchecked. Measured with Sc alone, in other stacks: −0.05 V for a whole film of its oxide, with fixed charge taken out (Adachi et al., ECS Transactions 11(4), 157, 2007). No measured shift was compared for Zr.", "limits": "There is no silicon channel, gate metal or fixed charge, and the layer was put at the interface by hand. The potentials have no explicit long-range electrostatics. PET-MAD's energies favour large dipoles more than r²SCAN's do, so it probably exaggerates differences between layers. The slab's free faces can set its gap. The melt's height is fixed by an assumed volume for each oxide, which the added thickness mostly repeats.", "note": "This is one small glass. Its step scatters from glass to glass by 0.6 to 1.2 V, depending on the layer, so only the mean of many is a prediction. A state's shares are as the DFT code divides it among the atoms, and another division would give other shares.", "zero_of_the_shifts": "The blank only adds HfO₂ to HfO₂, which should shift nothing, yet its vacuum step lies 0.26 ± 0.05 V from that of the stack with no layer, for an unknown cause. So the zero of these shifts is unsure by about that much, and those from the blank were mostly more negative than the measured ones. This layer's mean shift is negative from the blank and positive from the stack with no layer, so the calculation doesn't show which way it moves a threshold.", "threshold_shift_of_all_cells_V": {"mean": -0.095, "standard_error": 0.066, "cells": 127, "mean_from_the_stack_with_no_layer": 0.167}, "r2SCAN": {"vacuum_step_hafnia_less_silica_eV": -0.529, "slab_gap_eV": 3.765, "highest_filled_state_shares": {"O": 0.95, "Si": 0.0, "Hf": 0.05, "Zr": 0.0, "Sc": 0.0}, "lowest_empty_state_shares": {"O": 0.28, "Si": 0.01, "Hf": 0.02, "Zr": 0.49, "Sc": 0.19}, "threshold_shift_V": -0.866, "largest_force_left_eV_per_angstrom": 0.137, "dopants": {"Sc": {"effective_coordination_number": 4.55, "oxygen_bond_angstrom": 2.085, "share_of_its_oxygens_on_Si": 0.4, "share_of_its_oxygens_on_Hf": 0.5}, "Zr": {"effective_coordination_number": 4.58, "oxygen_bond_angstrom": 2.044, "share_of_its_oxygens_on_Si": 0.5, "share_of_its_oxygens_on_Hf": 0.33}}, "Si_O_Si_bridges": 40, "oxygens_on_one_Si": 16, "O_O_bonds": 0}, "structure_from_the_learned_potentials": {"cell_angstrom": [10.5, 10.5, 29.0], "elements": "O O Si O Si O O O O O Si Si O O O O O O O Si O O Si O O O O O Si O O O O Si O Si O Si O O Si O O O Si O O O Si O Si Si Si Si Si O O O O O O O O O Si Si Si Si O Si O Si O O O Hf O O O O O O O Hf Hf O O O O O Hf Hf O O O O O O Hf Hf O O Hf O Hf O O Hf Hf O Hf Hf O O Hf O Hf O O Hf O O O O O O Hf O Hf O O Hf O O O Hf O Hf Hf O O Hf Hf O O O O Zr O Zr O Sc O O O O Zr O O O O Zr Sc Zr O Zr O", "tags": "11101100100001111100010011001010101110101001101101000000001100000111111121221212111222211121221111211111122112211222122221212222112211121122211211111111111111111111111", "positions_angstrom": [[2.591, 1.336, 13.294], [10.219, 4.052, 9.264], [1.742, 0.579, 9.425], [2.556, 7.418, 8.649], [10.374, 2.873, 10.366], [6.003, 5.99, 18.233], [2.048, 0.667, 7.822], [3.734, 3.728, 5.888], [1.265, 9.571, 9.801], [0.396, 8.59, 7.604], [4.088, 7.032, 8.298], [5.14, 9.681, 6.769], [4.251, 5.845, 7.211], [2.123, 9.355, 12.649], [4.84, 7.487, 11.943], [9.263, 8.222, 16.7], [0.152, 7.199, 9.711], [1.066, 6.118, 11.885], [7.866, 5.01, 7.499], [4.957, 4.532, 6.573], [5.914, 10.472, 7.971], [8.16, 0.036, 9.413], [1.022, 4.642, 8.462], [4.654, 8.32, 7.509], [6.413, 1.566, 10.665], [6.058, 9.016, 9.993], [7.579, 8.41, 7.8], [7.849, 2.363, 8.239], [4.766, 1.853, 17.715], [9.134, 9.117, 5.727], [9.862, 6.571, 14.315], [1.551, 3.405, 7.55], [7.198, 4.322, 9.878], [1.189, 8.236, 8.952], [4.611, 10.498, 12.123], [10.201, 6.748, 11.189], [5.84, 7.329, 14.363], [7.139, 3.821, 8.319], [6.55, 5.069, 12.352], [9.204, 5.132, 5.356], [1.916, 4.797, 11.314], [6.347, 9.361, 5.694], [3.873, 10.435, 6.096], [2.053, 4.957, 9.68], [5.251, 8.097, 15.673], [7.524, 7.031, 5.613], [7.21, 6.937, 10.683], [0.537, 1.598, 9.663], [2.306, 0.413, 6.238], [2.764, 0.81, 10.658], [7.704, 5.474, 5.951], [7.001, 9.549, 8.794], [0.225, 5.644, 5.744], [2.143, 3.384, 6.008], [7.676, 8.526, 6.174], [5.615, 3.677, 7.789], [6.231, 4.824, 5.544], [2.024, 1.841, 5.505], [4.948, 6.629, 9.554], [8.912, 2.258, 10.758], [0.423, 7.21, 5.288], [0.58, 5.734, 7.338], [1.295, 9.807, 5.572], [1.266, 4.502, 5.179], [0.193, 8.676, 6.012], [5.719, 7.575, 10.636], [7.487, 5.388, 11.079], [7.783, 1.608, 9.746], [9.108, 5.56, 11.345], [6.06, 0.715, 12.045], [6.161, 1.495, 13.474], [2.986, 0.165, 12.18], [9.307, 6.919, 21.986], [7.993, 0.844, 15.842], [7.557, 9.672, 23.76], [5.81, 8.383, 23.38], [9.472, 5.699, 17.99], [2.311, 4.399, 21.796], [3.316, 1.067, 17.532], [4.061, 1.989, 23.818], [7.659, 5.649, 20.13], [4.08, 0.472, 20.175], [1.273, 4.016, 14.923], [9.313, 3.14, 23.384], [0.559, 0.555, 22.286], [5.815, 4.391, 21.799], [0.563, 1.989, 23.813], [1.646, 9.581, 17.878], [2.16, 6.91, 18.913], [4.603, 8.573, 18.964], [9.308, 8.384, 23.378], [9.323, 4.46, 19.629], [4.054, 9.673, 23.754], [7.558, 7.231, 23.807], [2.701, 6.662, 14.072], [0.46, 0.29, 20.175], [4.124, 5.459, 20.091], [4.809, 3.022, 18.809], [7.559, 5.8, 22.28], [7.831, 7.068, 17.984], [7.588, 0.485, 20.212], [10.006, 2.888, 18.696], [4.09, 6.826, 18.392], [2.091, 2.593, 19.407], [2.264, 0.659, 19.36], [4.056, 7.233, 23.806], [4.059, 4.428, 23.752], [2.341, 4.496, 19.523], [8.598, 2.224, 17.525], [0.554, 9.674, 23.751], [4.057, 5.802, 22.28], [9.841, 5.222, 15.915], [7.511, 3.418, 18.752], [7.563, 1.987, 23.821], [4.06, 0.555, 22.292], [0.561, 4.43, 23.747], [2.762, 5.258, 15.66], [5.813, 9.642, 21.801], [2.31, 6.922, 21.982], [5.813, 3.137, 23.387], [2.312, 1.669, 21.998], [7.398, 8.649, 19.179], [5.809, 6.915, 21.99], [0.593, 5.236, 20.155], [2.306, 9.645, 21.796], [9.311, 4.394, 21.797], [2.312, 3.141, 23.382], [5.812, 1.666, 22.005], [5.849, 9.952, 19.615], [9.371, 0.302, 17.876], [9.31, 1.67, 22.0], [7.56, 0.552, 22.293], [3.096, 4.881, 17.617], [1.061, 8.891, 15.377], [1.038, 6.263, 16.422], [2.308, 8.385, 23.375], [9.272, 3.304, 16.024], [5.984, 4.47, 19.587], [0.558, 5.804, 22.274], [7.564, 4.428, 23.754], [9.303, 9.645, 21.8], [9.193, 9.816, 19.692], [0.738, 7.701, 17.845], [0.559, 7.234, 23.802], [10.013, 8.136, 12.04], [0.866, 3.474, 11.567], [0.905, 0.94, 15.688], [9.184, 10.011, 12.446], [4.008, 7.292, 16.388], [1.146, 7.732, 13.711], [8.859, 9.289, 14.238], [2.502, 10.18, 16.178], [4.684, 9.673, 15.446], [10.08, 1.119, 13.131], [7.947, 5.948, 16.072], [6.646, 8.24, 16.523], [4.772, 5.769, 13.103], [5.912, 0.696, 17.956], [9.867, 8.0, 19.218], [7.292, 10.139, 12.126], [5.172, 2.292, 16.183], [9.718, 10.055, 15.98], [7.968, 7.438, 14.864], [6.086, 0.808, 15.315], [3.317, 4.734, 12.025], [1.0, 2.155, 14.109], [4.413, 4.763, 14.757]]}, "structure_after_r2SCAN": {"cell_angstrom": [10.5, 10.5, 29.0], "elements": "O O Si O Si O O O O O Si Si O O O O O O O Si O O Si O O O O O Si O O O O Si O Si O Si O O Si O O O Si O O O Si O Si Si Si Si Si O O O O O O O O O Si Si Si Si O Si O Si O O O Hf O O O O O O O Hf Hf O O O O O Hf Hf O O O O O O Hf Hf O O Hf O Hf O O Hf Hf O Hf Hf O O Hf O Hf O O Hf O O O O O O Hf O Hf O O Hf O O O Hf O Hf Hf O O Hf Hf O O O O Zr O Zr O Sc O O O O Zr O O O O Zr Sc Zr O Zr O", "tags": "11101100100001111100010011001010101110101001101101000000001100000111111121221212111222211121221111211111122112211222122221212222112211121122211211111111111111111111111", "positions_angstrom": [[2.786, 1.275, 13.215], [10.264, 4.032, 9.294], [1.906, 0.539, 9.444], [2.556, 7.418, 8.649], [10.526, 2.873, 10.405], [6.807, 5.67, 18.127], [2.048, 0.667, 7.822], [3.734, 3.728, 5.888], [1.293, 9.575, 9.803], [0.396, 8.59, 7.604], [4.088, 7.032, 8.298], [5.14, 9.681, 6.769], [4.251, 5.845, 7.211], [2.542, 9.249, 12.502], [5.093, 7.433, 11.972], [10.053, 8.094, 16.826], [0.193, 7.196, 9.73], [1.348, 6.139, 11.824], [7.866, 5.01, 7.499], [4.957, 4.532, 6.573], [5.914, 10.472, 7.971], [8.215, 0.027, 9.29], [1.022, 4.642, 8.462], [4.654, 8.32, 7.509], [6.625, 1.514, 10.736], [6.095, 9.004, 9.998], [7.579, 8.41, 7.8], [7.849, 2.363, 8.239], [5.543, 1.618, 17.62], [9.134, 9.117, 5.727], [10.51, 6.504, 14.278], [1.551, 3.405, 7.55], [7.329, 4.294, 9.866], [1.189, 8.236, 8.952], [4.922, 10.536, 12.215], [10.419, 6.757, 11.248], [6.394, 7.126, 14.258], [7.139, 3.821, 8.319], [6.851, 5.004, 12.312], [9.204, 5.132, 5.356], [2.114, 4.763, 11.255], [6.347, 9.361, 5.694], [3.873, 10.435, 6.096], [2.129, 4.936, 9.618], [5.871, 7.902, 15.587], [7.524, 7.031, 5.613], [7.338, 6.886, 10.535], [0.819, 1.646, 9.781], [2.306, 0.413, 6.238], [3.08, 0.66, 10.555], [7.704, 5.474, 5.951], [7.001, 9.549, 8.794], [0.225, 5.644, 5.744], [2.143, 3.384, 6.008], [7.676, 8.526, 6.174], [5.615, 3.677, 7.789], [6.231, 4.824, 5.544], [2.024, 1.841, 5.505], [4.962, 6.642, 9.555], [9.088, 2.184, 10.726], [0.423, 7.21, 5.288], [0.58, 5.734, 7.338], [1.295, 9.807, 5.572], [1.266, 4.502, 5.179], [0.193, 8.676, 6.012], [5.847, 7.532, 10.598], [7.696, 5.383, 11.016], [7.918, 1.578, 9.725], [9.294, 5.605, 11.392], [6.432, 0.572, 12.08], [6.83, 1.176, 13.538], [3.3, 0.147, 12.129], [10.181, 6.721, 21.916], [8.778, 0.782, 15.895], [8.431, 9.473, 23.689], [6.684, 8.184, 23.31], [10.221, 5.648, 17.943], [3.186, 4.201, 21.726], [4.056, 0.917, 17.458], [4.935, 1.791, 23.748], [8.483, 5.452, 20.046], [4.955, 0.239, 20.087], [1.912, 4.021, 14.902], [10.187, 2.942, 23.314], [1.433, 0.357, 22.215], [6.689, 4.192, 21.729], [1.437, 1.791, 23.743], [2.482, 9.386, 17.789], [3.043, 6.736, 18.914], [5.587, 8.236, 18.971], [10.182, 8.185, 23.308], [10.188, 4.35, 19.535], [4.928, 9.475, 23.684], [8.432, 7.033, 23.736], [3.283, 6.581, 14.035], [1.311, 0.176, 20.11], [4.996, 5.189, 20.011], [5.72, 2.764, 18.719], [8.433, 5.602, 22.209], [8.514, 6.859, 17.88], [8.421, 0.292, 20.145], [11.064, 3.009, 18.369], [4.927, 6.565, 18.356], [2.995, 2.366, 19.415], [3.123, 0.438, 19.313], [4.93, 7.035, 23.735], [4.933, 4.23, 23.681], [3.16, 4.261, 19.489], [9.616, 2.137, 17.389], [1.429, 9.476, 23.68], [4.931, 5.604, 22.209], [10.618, 5.165, 15.834], [8.48, 3.178, 18.696], [8.437, 1.789, 23.75], [4.934, 0.357, 22.222], [1.435, 4.232, 23.677], [3.435, 5.153, 15.682], [6.687, 9.443, 21.731], [3.184, 6.723, 21.912], [6.687, 2.939, 23.316], [3.186, 1.471, 21.927], [8.315, 8.482, 19.048], [6.683, 6.717, 21.919], [1.442, 5.094, 20.089], [3.18, 9.447, 21.726], [10.185, 4.196, 21.726], [3.186, 2.943, 23.312], [6.686, 1.468, 21.934], [6.72, 9.739, 19.548], [10.229, 0.219, 17.854], [10.184, 1.472, 21.93], [8.435, 0.354, 22.222], [3.842, 4.649, 17.58], [1.658, 8.902, 15.191], [1.766, 6.213, 16.404], [3.182, 8.187, 23.305], [10.114, 3.167, 15.713], [6.858, 4.203, 19.527], [1.432, 5.606, 22.204], [8.438, 4.229, 23.684], [10.177, 9.446, 21.729], [10.065, 9.661, 19.636], [1.567, 7.538, 17.952], [1.434, 7.036, 23.731], [10.304, 8.121, 12.131], [1.001, 3.533, 11.578], [1.489, 0.888, 15.787], [9.455, 9.944, 12.585], [4.718, 7.024, 16.357], [1.747, 7.668, 13.6], [9.097, 9.167, 14.365], [3.144, 10.124, 16.074], [5.294, 9.457, 15.42], [10.43, 0.984, 13.28], [8.675, 5.781, 15.997], [7.317, 8.026, 16.385], [5.051, 5.642, 12.998], [6.614, 0.374, 17.807], [10.899, 7.902, 19.422], [7.621, 9.935, 11.953], [5.939, 2.053, 16.096], [10.356, 9.838, 15.972], [8.468, 7.163, 14.686], [6.878, 0.505, 15.396], [3.546, 4.662, 11.899], [1.294, 2.139, 14.274], [4.947, 4.572, 14.63]]}, "run_times": ["melt and quench of 2 cells with the learned potential PET-MAD, 64 runs (167 atoms): 2,352 to 5,204 s each on 4 vCPUs (AMD EPYC, Intel Xeon).", "r²SCAN relaxation, 128 runs (167 atoms): 99 to 1,208 s each on 16 vCPUs (AMD EPYC, Intel Xeon).", "HSE06 single point, 4 runs (167 atoms): 460 to 646 s each on 16 vCPUs (AMD EPYC)."]}